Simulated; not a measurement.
{"formula": "Y2Cr4Al3C3", "space_group": "C2/c", "property": "altermagnetism and spin splitting", "method": {"name": "r²SCAN", "program": "dft", "known_error": "Its classing of a given order agreed with a second analysis for all 137 antiferromagnets in our tests, so it is as sure as the calculated order and structure."}, "notes": ["The remaining notes are on the crystal's structure and ground state.", "r²SCAN can give a metal moments that are too large, or that the real one lacks, and can choose the wrong order."], "structure": {"cell": {"a": 9.305, "b": 5.379, "c": 13.598, "beta": 103.14}, "sites": [["Y", "8f", 0.0402, 0.079, 0.883], ["Cr", "8f", 0.1075, 0.4046, 0.0725], ["Cr", "8f", 0.232, 0.4226, 0.4276], ["Al", "4e", 0, 0.4228, 0.25], ["Al", "8f", 0.2483, 0.1652, 0.2503], ["C", "4c", 0.25, 0.25, 0], ["C", "8f", 0.09, 0.2705, 0.4999]], "relaxed_in": "r²SCAN", "starting_structure": "a calculated one from the Open Quantum Materials Database"}, "values": {"is_altermagnet": false, "largest_spin_moment_within_a_sphere_μB": 1.54, "best_other_order_less_best_altermagnet_meV_per_magnetic_atom": -25}, "ground_state": {"method": "r²SCAN", "program": "dft", "energy_above_hull_meV_per_atom": 0, "magnetic_order": "antiferromagnetic"}, "notes_on_the_results": {"notes": ["In the calculated order, spins are opposed in all of the Cr1–Cr2 pairs at 2.67 Å and in all of the Cr2–Cr2 pairs at 2.67 Å. An element's sites are numbered as they come in the structure. The real crystal's pattern can be another.", "It isn't an altermagnet, since an inversion takes one spin's atoms to the other's, which makes the two spins' bands the same at every k-point. Of the orders that were searched, the best altermagnet lies 25 meV per Cr higher. That compares the best order of each sort on the structure and k-points of the search's rougher runs, and so leaves out what each gains by relaxing."]}}